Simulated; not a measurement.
{"formula": "LaY2N3", "space_group": "C2/m", "property": "point defect", "of": {"defect": "N vacancy", "site": ["N", "4i", 0.2358, 0, 0.7407]}, "method": {"name": "r²SCAN supercell at one k-point, searched from several starting structures in PBEsol, corrected for its size, and set against HSE06's band edges", "program": "VASP 6.6.1, with our DFT code for the band edges and the permittivity, and pydefect 0.10.1 for the correction", "known_error": "Seven anion vacancies' levels were 0.6 eV from measured ones on average; formation energies were 0.5 eV off for Schottky and Frenkel pairs, nearly all in halides, and a like calculation of neutral oxygen vacancies was 0.8 eV off."}, "caution": "Some of these results are doubtful; see the notes after them.", "values": {"stable_charges": null, "transition_levels": null, "formation_energy_with_fermi_level_at_valence_band_top_eV": null, "formation_energy_with_fermi_level_in_mid_gap_eV": null}, "structure": {"cell": {"a": 6.165, "b": 10.684, "c": 6.171, "beta": 109.42}, "sites": [["La", "4g", 0, 0.3328, 0], ["Y", "2a", 0, 0, 0], ["Y", "2d", 0, 0.5, 0.5], ["Y", "4h", 0, 0.1636, 0.5], ["N", "4i", 0.2358, 0, 0.7407], ["N", "8j", 0.2478, 0.161, 0.2603]], "relaxed_in": "r²SCAN", "starting_structure": "a calculated one from the Alexandria database"}, "ground_state": {"method": "r²SCAN", "program": "our DFT code", "energy_above_hull_meV_per_atom": 50, "magnetic_order": "none"}, "notes_on_the_results": {"notes": ["By its imaginary polar vibration the perfect crystal would distort at 0 K, and these numbers are for the undistorted form.", "Charges from +3 to +1 were calculated, in a supercell of 60 atoms whose images lie 10.1 Å apart. There, at one mean-value k-point, away from Γ, VASP relaxed six defect structures with PBEsol, and then, with r²SCAN, the best at each charge that the defect held. A relaxation stops, often at its first step in the second functional, once it is predicted to gain under 4 meV more in the first or 8 meV in the second, and that gain is counted. One that runs out of steps may have up to 50 meV left. The size correction (after Kumagai and Oba) uses a static permittivity taken as over 200. In our DFT code's perturbation theory with r²SCAN a polar vibration is imaginary, at 69i cm⁻¹, so the crystal has no static permittivity of its own, and that vibration is taken as real and very soft. Of two sites it is on the one that is lowest at a charge of +3, by 0.07 eV in PBEsol. Its other charges were started only there, and on another site its levels may differ.", "The band edges are HSE06's, by our DFT code, 1.1 eV apart. Aligned by the mean electrostatic potential, HSE06's valence-band top lies 0.45 eV below r²SCAN's, and its conduction-band bottom level with r²SCAN's, whose gap is 0.62 eV with the supercell's settings. Unless it is said below, a deep level stays put while those edges move, so its depth changes by that edge's shift.", "The defect's levels aren't settled, since the perfect crystal itself gains by the distortion that the defect sets off.", "What follows is what came out all the same, and none of it is settled. Started from the distortion around one of the defect's states, the perfect supercell falls by 0.29 eV in PBEsol, and each state's energy may hold a gain of that kind. As the Fermi level rises through the gap, the defect's charge goes from +3 to +2, then +1, then 0. (+3/+2) lies 0.79 eV above the valence-band top and 0.28 eV below the conduction-band bottom. (+2/+1) isn't settled: at a charge of +1, a further electron may well be held like the one before it, but this method can't show by how much. (+1/0) isn't settled: at a charge of +1, a further electron may well be held like the one before it, but this method can't show by how much. It isn't known whether the defect can turn negative.", "At a charge of +3, its 4 nearest Y (at first 2.44 to 2.54 Å away) move about 0.25 Å outwards, and its 2 nearest La (at first 2.58 Å away) move about 0.1 Å outwards. At a charge of +2, with one unpaired electron and 74% of the atoms' spin on four Y and two La, its 4 nearest Y (at first 2.44 to 2.54 Å away) move about 0.15 Å outwards, and its 2 nearest La (at first 2.58 Å away) move about 0.1 Å outwards.", "Formation energy, not settled: −2.08 eV with the Fermi level in mid-gap (−3.68 eV at the valence-band top and −0.76 eV or less at the conduction-band bottom), under the conditions of growth that favour the defect most, with a chemical potential, counted from the element at 0 K, of −2.89 eV for N, in equilibrium with solid LaN from our own calculations and solid La₆N₅ from Alexandria. Under the conditions that favour it least, it costs 1.86 eV more. Where the energy is below zero, the defect would form until it had moved the Fermi level. These energies put the crystal 50 meV per atom above its competing phases of other formulas, so it is taken as level with them, which narrows the chemical potentials' range or fixes them.", "At a charge of +2 the defect can capture a hole from the valence-band top, which frees 0.79 eV. Its luminescence isn't settled, since its levels aren't, so these numbers are only for information. The atoms then move, by 1.7 amu^½ Å in mass-weighted distance, and give 0.30 eV to phonons, so the emission peaks at 0.49 eV. Of that relaxation, 0.05 eV is the correction for the cell's size, mostly for the ions' polarisation beyond it. The motion and its forces are only those within the cell. By the forces that set off that motion, the phonons' mean energy is 40 meV, and so the Huang–Rhys factor is 7.4. That makes the band 0.26 eV wide at half its height in the cold, and 0.32 eV at 300 K. The two states' parabolas cross 0.20 eV up, which is the classical barrier to capture without light. Any error in HSE06's gap passes into these energies.", "Much of the conduction-band bottom lies on La, whose 4f levels r²SCAN misplaces, so the defect's levels are less sure than usual.", "The remaining notes are on the crystal's structure and ground state.", "At its size, the gap in r²SCAN is typically 20 to 40% too narrow, by our tests, and can be under half the real one."]}, "run_times": {"this_property": ["Our DFT code, r²SCAN single point (12 atoms, 60 k-points): 7 s on 4 vCPUs (AMD EPYC).", "Our DFT code, HSE06 single point with band energies (12 atoms, 100 k-points, bands at 2 k-points): 2.4 min on 16 vCPUs (AMD EPYC).", "Our DFT code, r²SCAN single point with band energies (12 atoms, 5×5×5 k-mesh, bands at 4 k-points): 12 s on 4 vCPUs (AMD EPYC).", "Our DFT code, r²SCAN DFPT Γ-point phonons, permittivity and Born charges with their ground state (12 atoms, 6×6×6 k-mesh, further k-points of its own for the field's response): 2.5 min on 16 vCPUs (AMD EPYC).", "pydefect, finite-size charge corrections, 10 runs: 2 to 3 s each on 4 vCPUs, summing to 22 s.", "Its runs, timed or not, include those on the perfect crystal, and any on an element, but not those behind its hull of competing phases."]}}